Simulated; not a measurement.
{"material": "amorphous Ta₀.₉Sc₀.₁O₂.₀₆N₀.₂₃ on GaN", "family": "amorphous insulators on GaN and silicon carbide", "design": {"channel": "GaN", "host": "Ta", "guest": "Sc", "share": 0.1, "nitrogen": 0.1}, "what": "one periodic stack of amorphous Ta₀.₉Sc₀.₁O₂.₀₆N₀.₂₃ and GaN(0001), with two interfaces", "formula": "Ga120Sc3Ta29H18N128O74", "method": "Quenched from the melt with the learned potential PET-MAD, and partly relaxed in r²SCAN with the channel's inner planes held. The barriers use this stack's line-up, HSE06 edges for the channel, and dielectric-dependent PBE0 edges for the vibrating glass. The channel is two mirrored halves, whose backs are capped with hydrogen and face each other across a gap.", "check_against_measurements": {"summary": "Barriers for holes were compared with 18 photoemission values from three groups, mostly of simple oxides on GaN. A change of insulator within one group's values was 0.63 eV off, against 1.03 eV for predicting no change, but among the metal oxides alone it was hardly better than predicting no change. Barriers for electrons failed the same check (1.6 eV off, no better than no change), and oxynitrides, the interface's own dipole and the other properties are unchecked.", "properties": {"barrier for holes": {"bar": "missed, with an error in a change of 0.63 eV, where 0.5 was allowed and predicting no change gives 1.03", "least_change_taken_as_resolved": "0.65 eV"}}, "failed": {"barrier for electrons": "an error in a change of 1.63 eV, against a bar of 0.50 and 1.60 for predicting no change"}}, "known_limit": "Against 12 measured cases on GaN and SiC, ten of this method's conduction edges were within about 0.8 eV, as often high as low. MgO's was about 3 eV too low, and that of an oxide of Al and Ti 1.5 eV too high. So a change in the barrier for electrons between insulators was no better than predicting none.", "caveats": ["By our own rule, a cell is partly crystallised if its cations' strongest Bragg peak is over half a perfect crystal's. Glassy ones have 0.15 to 0.4 of it, and some lie between.", "The hybrid's gaps of these glasses can miss those of real films by about 2 eV either way. Silica's is 9.9 eV against a measured 8.9 (Afanas'ev and Stesmans, 2000), and MgO's barriers on GaN are 2.3 eV for holes and 0.1 for electrons, against a measured 1.2 and 2.8 (Supardan and colleagues, 2019)."], "against_photoemission": "This very pair wasn't compared. In the check's Ta₂O₅ on GaN, the insulator's conduction edge over the channel's valence edge is 0.78 eV above one group's measured value, and the barrier for holes is 0.44 eV above one group's measured value. Nitrogen moves the valence edge, and this design may miss by another amount.", "quench_ps": 13.8, "partly_crystallised": false, "strongest_bragg_peak_of_the_cations": 0.31, "barriers_ev": {"electrons": 1.261, "holes": 0.539}, "r2scan_gap_at_one_k_point_ev": 2.201, "largest_force_left_ev_angstrom": 0.088, "structure_from_learned_potential": {"lattice_angstrom": [[9.567, 5.524, 0.0], [-9.567, 5.524, 0.0], [0.0, 0.0, 46.05]], "sites_fractional": [["Ga", 0.9957, 0.4988, 0.6093], ["Ga", 0.1654, 0.831, 0.61], ["Ga", 0.9972, 0.9944, 0.6087], ["Ga", 0.1626, 0.3277, 0.6083], ["Ga", 0.3295, 0.662, 0.6073], ["Ga", 0.3351, 0.1662, 0.61], ["Ga", 0.4975, 0.4973, 0.6077], ["Ga", 0.6643, 0.829, 0.608], ["Ga", 0.501, 0.9998, 0.6082], ["Ga", 0.665, 0.3325, 0.609], ["Ga", 0.8313, 0.6644, 0.6079], ["Ga", 0.8299, 0.1671, 0.611], ["N", 0.1641, 0.6648, 0.5953], ["N", 0.3317, 0.9975, 0.5963], ["N", 0.1654, 0.1603, 0.5955], ["N", 0.3297, 0.4935, 0.5947], ["N", 0.4981, 0.8304, 0.5949], ["N", 0.4984, 0.3324, 0.5946], ["N", 0.6639, 0.6627, 0.5945], ["N", 0.8313, 0.9989, 0.5958], ["N", 0.6672, 0.168, 0.595], ["N", 0.8302, 0.4983, 0.5947], ["N", 1.0, 0.8314, 0.595], ["N", 0.9968, 0.3327, 0.5958], ["Ga", 0.1659, 0.6664, 0.5529], ["Ga", 0.3329, 0.9998, 0.5534], ["Ga", 0.1669, 0.1656, 0.5531], ["Ga", 0.3328, 0.4987, 0.5524], ["Ga", 0.5, 0.8332, 0.5526], ["Ga", 0.5, 0.3331, 0.5527], ["Ga", 0.6664, 0.666, 0.5523], ["Ga", 0.8333, 0.0005, 0.5532], ["Ga", 0.6675, 0.1674, 0.5529], ["Ga", 0.8328, 0.4995, 0.5527], ["Ga", 0.0004, 0.8335, 0.5528], ["Ga", 0.9991, 0.3332, 0.5533], ["N", 0.0, 0.5, 0.539], ["N", 0.1667, 0.8333, 0.539], ["N", 0.0, 0.0, 0.539], ["N", 0.1667, 0.3333, 0.539], ["N", 0.3333, 0.6667, 0.539], ["N", 0.3333, 0.1667, 0.539], ["N", 0.5, 0.5, 0.539], ["N", 0.6667, 0.8333, 0.539], ["N", 0.5, 0.0, 0.539], ["N", 0.6667, 0.3333, 0.539], ["N", 0.8333, 0.6667, 0.539], ["N", 0.8333, 0.1667, 0.539], ["Ga", 0.0, 0.5, 0.4965], ["Ga", 0.1667, 0.8333, 0.4965], ["Ga", 0.0, 0.0, 0.4965], ["Ga", 0.1667, 0.3333, 0.4965], ["Ga", 0.3333, 0.6667, 0.4965], ["Ga", 0.3333, 0.1667, 0.4965], ["Ga", 0.5, 0.5, 0.4965], ["Ga", 0.6667, 0.8333, 0.4965], ["Ga", 0.5, 0.0, 0.4965], ["Ga", 0.6667, 0.3333, 0.4965], ["Ga", 0.8333, 0.6667, 0.4965], ["Ga", 0.8333, 0.1667, 0.4965], ["N", 0.1667, 0.6667, 0.4826], ["N", 0.3333, 1.0, 0.4826], ["N", 0.1667, 0.1667, 0.4826], ["N", 0.3333, 0.5, 0.4826], ["N", 0.5, 0.8333, 0.4826], ["N", 0.5, 0.3333, 0.4826], ["N", 0.6667, 0.6667, 0.4826], ["N", 0.8333, 1.0, 0.4826], ["N", 0.6667, 0.1667, 0.4826], ["N", 0.8333, 0.5, 0.4826], ["N", 0.0, 0.8333, 0.4826], ["N", 1.0, 0.3333, 0.4826], ["Ga", 0.1667, 0.6667, 0.4401], ["Ga", 0.3333, 1.0, 0.4401], ["Ga", 0.1667, 0.1667, 0.4401], ["Ga", 0.3333, 0.5, 0.4401], ["Ga", 0.5, 0.8333, 0.4401], ["Ga", 0.5, 0.3333, 0.4401], ["Ga", 0.6667, 0.6667, 0.4401], ["Ga", 0.8333, 1.0, 0.4401], ["Ga", 0.6667, 0.1667, 0.4401], ["Ga", 0.8333, 0.5, 0.4401], ["Ga", 0.0, 0.8333, 0.4401], ["Ga", 1.0, 0.3333, 0.4401], ["N", 0.0, 0.5, 0.4262], ["N", 0.1667, 0.8333, 0.4262], ["N", 0.0, 0.0, 0.4262], ["N", 0.1667, 0.3333, 0.4262], ["N", 0.3333, 0.6667, 0.4262], ["N", 0.3333, 0.1667, 0.4262], ["N", 0.5, 0.5, 0.4262], ["N", 0.6667, 0.8333, 0.4262], ["N", 0.5, 0.0, 0.4262], ["N", 0.6667, 0.3333, 0.4262], ["N", 0.8333, 0.6667, 0.4262], ["N", 0.8333, 0.1667, 0.4262], ["Ga", 0.0, 0.5, 0.3837], ["Ga", 0.1667, 0.8333, 0.3837], ["Ga", 0.0, 0.0, 0.3837], ["Ga", 0.1667, 0.3333, 0.3837], ["Ga", 0.3333, 0.6667, 0.3837], ["Ga", 0.3333, 0.1667, 0.3837], ["Ga", 0.5, 0.5, 0.3837], ["Ga", 0.6667, 0.8333, 0.3837], ["Ga", 0.5, 0.0, 0.3837], ["Ga", 0.6667, 0.3333, 0.3837], ["Ga", 0.8333, 0.6667, 0.3837], ["Ga", 0.8333, 0.1667, 0.3837], ["N", 0.1667, 0.6667, 0.3698], ["N", 0.3333, 1.0, 0.3698], ["N", 0.1667, 0.1667, 0.3698], ["N", 0.3333, 0.5, 0.3698], ["N", 0.5, 0.8333, 0.3698], ["N", 0.5, 0.3333, 0.3698], ["N", 0.6667, 0.6667, 0.3698], ["N", 0.8333, 1.0, 0.3698], ["N", 0.6667, 0.1667, 0.3698], ["N", 0.8333, 0.5, 0.3698], ["N", 0.0, 0.8333, 0.3698], ["N", 1.0, 0.3333, 0.3698], ["H", 0.3333, 1.0, 0.3476], ["H", 0.1667, 0.1667, 0.3476], ["H", 0.3333, 0.5, 0.3476], ["H", 0.5, 0.8333, 0.3476], ["H", 0.6667, 0.6667, 0.3476], ["H", 0.6667, 0.1667, 0.3476], ["H", 0.8333, 0.5, 0.3476], ["H", 0.0, 0.8333, 0.3476], ["H", 1.0, 0.3333, 0.3476], ["Ga", 0.0041, 0.502, 0.0002], ["Ga", 0.1747, 0.8334, 0.0], ["Ga", 0.0033, 0.0002, 0.0001], ["Ga", 0.169, 0.3317, 0.0002], ["Ga", 0.3382, 0.6687, 0.0009], ["Ga", 0.3329, 0.1661, 0.0016], ["Ga", 0.5009, 0.5012, 0.001], ["Ga", 0.6699, 0.8339, 0.9946], ["Ga", 0.4999, 0.9982, 0.9988], ["Ga", 0.6688, 0.3363, 0.0021], ["Ga", 0.8367, 0.6658, 0.9987], ["Ga", 0.8344, 0.1655, 0.0071], ["N", 0.1701, 0.6649, 0.0151], ["N", 0.3382, 0.0013, 0.0143], ["N", 0.1647, 0.1653, 0.0154], ["N", 0.3339, 0.4992, 0.014], ["N", 0.5068, 0.8358, 0.013], ["N", 0.4996, 0.3343, 0.0148], ["N", 0.6704, 0.6699, 0.0129], ["N", 0.8329, 0.997, 0.0134], ["N", 0.6669, 0.1663, 0.0138], ["N", 0.8389, 0.5018, 0.0144], ["N", 0.0042, 0.8326, 0.0125], ["N", 0.0015, 0.3334, 0.0138], ["Ga", 0.1674, 0.6667, 0.0567], ["Ga", 0.3339, 0.9999, 0.0564], ["Ga", 0.1662, 0.1664, 0.0568], ["Ga", 0.3336, 0.5, 0.0564], ["Ga", 0.5018, 0.8339, 0.0555], ["Ga", 0.4993, 0.3336, 0.0568], ["Ga", 0.6676, 0.6679, 0.0555], ["Ga", 0.8327, 0.9969, 0.0565], ["Ga", 0.6648, 0.1662, 0.057], ["Ga", 0.8348, 0.5012, 0.0565], ["Ga", 0.0007, 0.8328, 0.0557], ["Ga", 0.002, 0.3352, 0.057], ["N", 0.0, 0.5, 0.0703], ["N", 0.1667, 0.8333, 0.0703], ["N", 0.0, 0.0, 0.0703], ["N", 0.1667, 0.3333, 0.0703], ["N", 0.3333, 0.6667, 0.0703], ["N", 0.3333, 0.1667, 0.0703], ["N", 0.5, 0.5, 0.0703], ["N", 0.6667, 0.8333, 0.0703], ["N", 0.5, 0.0, 0.0703], ["N", 0.6667, 0.3333, 0.0703], ["N", 0.8333, 0.6667, 0.0703], ["N", 0.8333, 0.1667, 0.0703], ["Ga", 0.0, 0.5, 0.1128], ["Ga", 0.1667, 0.8333, 0.1128], ["Ga", 0.0, 0.0, 0.1128], ["Ga", 0.1667, 0.3333, 0.1128], ["Ga", 0.3333, 0.6667, 0.1128], ["Ga", 0.3333, 0.1667, 0.1128], ["Ga", 0.5, 0.5, 0.1128], ["Ga", 0.6667, 0.8333, 0.1128], ["Ga", 0.5, 0.0, 0.1128], ["Ga", 0.6667, 0.3333, 0.1128], ["Ga", 0.8333, 0.6667, 0.1128], ["Ga", 0.8333, 0.1667, 0.1128], ["N", 0.1667, 0.6667, 0.1267], ["N", 0.3333, 1.0, 0.1267], ["N", 0.1667, 0.1667, 0.1267], ["N", 0.3333, 0.5, 0.1267], ["N", 0.5, 0.8333, 0.1267], ["N", 0.5, 0.3333, 0.1267], ["N", 0.6667, 0.6667, 0.1267], ["N", 0.8333, 1.0, 0.1267], ["N", 0.6667, 0.1667, 0.1267], ["N", 0.8333, 0.5, 0.1267], ["N", 0.0, 0.8333, 0.1267], ["N", 1.0, 0.3333, 0.1267], ["Ga", 0.1667, 0.6667, 0.1692], ["Ga", 0.3333, 1.0, 0.1692], ["Ga", 0.1667, 0.1667, 0.1692], ["Ga", 0.3333, 0.5, 0.1692], ["Ga", 0.5, 0.8333, 0.1692], ["Ga", 0.5, 0.3333, 0.1692], ["Ga", 0.6667, 0.6667, 0.1692], ["Ga", 0.8333, 1.0, 0.1692], ["Ga", 0.6667, 0.1667, 0.1692], ["Ga", 0.8333, 0.5, 0.1692], ["Ga", 0.0, 0.8333, 0.1692], ["Ga", 1.0, 0.3333, 0.1692], ["N", 0.0, 0.5, 0.1831], ["N", 0.1667, 0.8333, 0.1831], ["N", 0.0, 0.0, 0.1831], ["N", 0.1667, 0.3333, 0.1831], ["N", 0.3333, 0.6667, 0.1831], ["N", 0.3333, 0.1667, 0.1831], ["N", 0.5, 0.5, 0.1831], ["N", 0.6667, 0.8333, 0.1831], ["N", 0.5, 0.0, 0.1831], ["N", 0.6667, 0.3333, 0.1831], ["N", 0.8333, 0.6667, 0.1831], ["N", 0.8333, 0.1667, 0.1831], ["Ga", 0.0, 0.5, 0.2256], ["Ga", 0.1667, 0.8333, 0.2256], ["Ga", 0.0, 0.0, 0.2256], ["Ga", 0.1667, 0.3333, 0.2256], ["Ga", 0.3333, 0.6667, 0.2256], ["Ga", 0.3333, 0.1667, 0.2256], ["Ga", 0.5, 0.5, 0.2256], ["Ga", 0.6667, 0.8333, 0.2256], ["Ga", 0.5, 0.0, 0.2256], ["Ga", 0.6667, 0.3333, 0.2256], ["Ga", 0.8333, 0.6667, 0.2256], ["Ga", 0.8333, 0.1667, 0.2256], ["N", 0.1667, 0.6667, 0.2395], ["N", 0.3333, 1.0, 0.2395], ["N", 0.1667, 0.1667, 0.2395], ["N", 0.3333, 0.5, 0.2395], ["N", 0.5, 0.8333, 0.2395], ["N", 0.5, 0.3333, 0.2395], ["N", 0.6667, 0.6667, 0.2395], ["N", 0.8333, 1.0, 0.2395], ["N", 0.6667, 0.1667, 0.2395], ["N", 0.8333, 0.5, 0.2395], ["N", 0.0, 0.8333, 0.2395], ["N", 1.0, 0.3333, 0.2395], ["H", 0.3333, 1.0, 0.2616], ["H", 0.1667, 0.1667, 0.2616], ["H", 0.3333, 0.5, 0.2616], ["H", 0.5, 0.8333, 0.2616], ["H", 0.6667, 0.6667, 0.2616], ["H", 0.6667, 0.1667, 0.2616], ["H", 0.8333, 0.5, 0.2616], ["H", 0.0, 0.8333, 0.2616], ["H", 1.0, 0.3333, 0.2616], ["O", 0.8727, 0.5432, 0.7443], ["Ta", 0.5811, 0.0187, 0.9215], ["Ta", 0.9814, 0.1442, 0.6689], ["O", 0.5856, 0.3523, 0.9124], ["Ta", 0.7474, 0.5967, 0.7277], ["O", 0.6241, 0.1064, 0.7057], ["O", 0.6594, 0.6261, 0.9087], ["O", 0.3309, 0.6314, 0.6461], ["O", 0.2301, 0.3864, 0.7513], ["O", 0.243, 0.0432, 0.9122], ["O", 0.0226, 0.1229, 0.9124], ["O", 0.446, 0.8221, 0.8384], ["O", 0.1107, 0.8075, 0.7531], ["O", 0.0586, 0.5465, 0.8606], ["N", 0.899, 0.7295, 0.7013], ["O", 0.263, 0.0945, 0.8602], ["Ta", 0.1792, 0.6553, 0.94], ["N", 0.0311, 0.4559, 0.7677], ["Ta", 0.4381, 0.4617, 0.8393], ["O", 0.4634, 0.6229, 0.8607], ["O", 0.9962, 0.0124, 0.9601], ["O", 0.3695, 0.1985, 0.6491], ["O", 0.5107, 0.1049, 0.8974], ["Ta", 0.855, 0.964, 0.9279], ["Ta", 0.4649, 0.6541, 0.6729], ["O", 0.268, 0.8761, 0.797], ["O", 0.0378, 0.509, 0.9605], ["Ta", 0.191, 0.1584, 0.8315], ["Ta", 0.1812, 0.1845, 0.9379], ["O", 0.6571, 0.7955, 0.6481], ["O", 0.8125, 0.9733, 0.6913], ["Ta", 0.8716, 0.1107, 0.8219], ["O", 0.5372, 0.7322, 0.7867], ["O", 0.8882, 0.5448, 0.8074], ["O", 0.2648, 0.8364, 0.8716], ["O", 0.3241, 0.3046, 0.9113], ["Ta", 0.2221, 0.2416, 0.728], ["O", 0.4937, 0.3607, 0.8632], ["Ta", 0.6567, 0.4971, 0.9413], ["O", 0.5928, 0.8816, 0.7386], ["Ta", 0.3756, 0.7951, 0.7986], ["N", 0.6869, 0.8426, 0.9531], ["O", 0.2163, 0.812, 0.9627], ["O", 0.6591, 0.3557, 0.9637], ["Ta", 0.8114, 0.8056, 0.676], ["O", 0.1652, 0.3146, 0.9607], ["Ta", 0.1768, 0.4349, 0.7884], ["O", 0.5178, 0.0078, 0.9589], ["Ta", 0.5836, 0.039, 0.7482], ["O", 0.9732, 0.5187, 0.6485], ["O", 0.4975, 0.4985, 0.6507], ["Ta", 0.9372, 0.5974, 0.8459], ["O", 0.5355, 0.9674, 0.7872], ["O", 0.7614, 0.8843, 0.8898], ["O", 0.3515, 0.6675, 0.9607], ["O", 0.0884, 0.7176, 0.9131], ["Sc", 0.4697, 0.672, 0.741], ["O", 0.5341, 0.0132, 0.647], ["N", 0.517, 0.8446, 0.9004], ["O", 0.2694, 0.6101, 0.9086], ["Ta", 0.1418, 0.8764, 0.8892], ["Ta", 0.5959, 0.8395, 0.8632], ["O", 0.0026, 0.088, 0.8454], ["Ta", 0.0138, 0.6688, 0.6725], ["O", 0.1266, 0.2785, 0.6467], ["O", 0.3534, 0.2262, 0.7588], ["O", 0.1599, 0.0418, 0.7984], ["O", 0.972, 0.9782, 0.6505], ["Ta", 0.5092, 0.3503, 0.6702], ["O", 0.2393, 0.5969, 0.8153], ["O", 0.2956, 0.683, 0.76], ["O", 0.6455, 0.4395, 0.7032], ["Ta", 0.4218, 0.2225, 0.8933], ["O", 0.7822, 0.7236, 0.7642], ["O", 0.7262, 0.771, 0.8427], ["O", 0.8212, 0.638, 0.9589], ["O", 0.7479, 0.2053, 0.7573], ["O", 0.6503, 0.3481, 0.6485], ["Sc", 0.5012, 0.6819, 0.9322], ["O", 0.5135, 0.5176, 0.9594], ["O", 0.647, 0.6871, 0.6995], ["O", 0.6083, 0.5492, 0.8116], ["Ta", 0.6506, 0.0139, 0.6758], ["O", 0.7788, 0.5472, 0.8688], ["Ta", 0.2317, 0.994, 0.765], ["O", 0.6435, 0.3584, 0.7788], ["O", 0.9403, 0.8456, 0.9095], ["O", 0.147, 0.8139, 0.6503], ["O", 0.0645, 0.2156, 0.7056], ["O", 0.5053, 0.8281, 0.6868], ["Ta", 0.7043, 0.7498, 0.7973], ["O", 0.8092, 0.9564, 0.7967], ["O", 0.3601, 0.2911, 0.7008], ["O", 0.2483, 0.347, 0.8481], ["Ta", 0.0868, 0.6296, 0.7437], ["O", 0.3891, 0.2766, 0.8142], ["N", 0.1031, 0.6293, 0.7041], ["Ta", 0.4921, 0.3849, 0.7794], ["O", 0.3687, 0.5609, 0.7052], ["O", 0.2967, 0.1529, 0.9634], ["Sc", 0.2679, 0.6556, 0.8661], ["O", 0.3687, 0.4707, 0.797], ["O", 0.1359, 0.0467, 0.7365], ["Ta", 0.8094, 0.736, 0.8796], ["O", 0.7746, 0.0925, 0.9229], ["N", 0.9932, 0.7882, 0.8571], ["O", 0.0797, 0.253, 0.8029], ["N", 0.8266, 0.1531, 0.6524], ["O", 0.8443, 0.6887, 0.6478], ["N", 0.8479, 0.2672, 0.8131], ["Ta", 0.8355, 0.3706, 0.7826], ["O", 0.5468, 0.5258, 0.7489], ["O", 0.4001, 0.0218, 0.7469], ["O", 0.7162, 0.0218, 0.8478]]}, "structure_after_r2scan": {"lattice_angstrom": [[9.567, 5.524, 0.0], [-9.567, 5.524, 0.0], [0.0, 0.0, 46.05]], "sites_fractional": [["Ga", 0.9963, 0.5015, 0.6099], ["Ga", 0.1659, 0.8333, 0.6103], ["Ga", 0.9982, 0.9979, 0.6089], ["Ga", 0.1634, 0.3306, 0.6083], ["Ga", 0.3303, 0.6643, 0.6074], ["Ga", 0.3351, 0.1682, 0.6104], ["Ga", 0.498, 0.4995, 0.6083], ["Ga", 0.6652, 0.8307, 0.6076], ["Ga", 0.5018, 0.0029, 0.6083], ["Ga", 0.6651, 0.3352, 0.6095], ["Ga", 0.8323, 0.6671, 0.6079], ["Ga", 0.8307, 0.1706, 0.6107], ["N", 0.1646, 0.6671, 0.5956], ["N", 0.3322, 0.9998, 0.5964], ["N", 0.1662, 0.1631, 0.5956], ["N", 0.3308, 0.496, 0.5948], ["N", 0.499, 0.8335, 0.5951], ["N", 0.4983, 0.3343, 0.5948], ["N", 0.6643, 0.6638, 0.5944], ["N", 0.8321, 0.0014, 0.5957], ["N", 0.6677, 0.1712, 0.5949], ["N", 0.8308, 0.5005, 0.595], ["N", 0.001, 0.8346, 0.5951], ["N", 0.998, 0.336, 0.5957], ["Ga", 0.1657, 0.6667, 0.5531], ["Ga", 0.3328, 0.0001, 0.5535], ["Ga", 0.167, 0.1659, 0.5532], ["Ga", 0.3331, 0.4989, 0.5526], ["Ga", 0.5, 0.8337, 0.5527], ["Ga", 0.4999, 0.3334, 0.5529], ["Ga", 0.6664, 0.6658, 0.5524], ["Ga", 0.8336, 0.0009, 0.5532], ["Ga", 0.6676, 0.168, 0.553], ["Ga", 0.8328, 0.4996, 0.5529], ["Ga", 0.0006, 0.8339, 0.5529], ["Ga", 0.9993, 0.3339, 0.5533], ["N", 0.0, 0.5, 0.539], ["N", 0.1667, 0.8333, 0.539], ["N", 0.0, 0.0, 0.539], ["N", 0.1667, 0.3333, 0.539], ["N", 0.3333, 0.6667, 0.539], ["N", 0.3333, 0.1667, 0.539], ["N", 0.5, 0.5, 0.539], ["N", 0.6667, 0.8333, 0.539], ["N", 0.5, 0.0, 0.539], ["N", 0.6667, 0.3333, 0.539], ["N", 0.8333, 0.6667, 0.539], ["N", 0.8333, 0.1667, 0.539], ["Ga", 0.0, 0.5, 0.4965], ["Ga", 0.1667, 0.8333, 0.4965], ["Ga", 0.0, 0.0, 0.4965], ["Ga", 0.1667, 0.3333, 0.4965], ["Ga", 0.3333, 0.6667, 0.4965], ["Ga", 0.3333, 0.1667, 0.4965], ["Ga", 0.5, 0.5, 0.4965], ["Ga", 0.6667, 0.8333, 0.4965], ["Ga", 0.5, 0.0, 0.4965], ["Ga", 0.6667, 0.3333, 0.4965], ["Ga", 0.8333, 0.6667, 0.4965], ["Ga", 0.8333, 0.1667, 0.4965], ["N", 0.1667, 0.6667, 0.4826], ["N", 0.3333, 1.0, 0.4826], ["N", 0.1667, 0.1667, 0.4826], ["N", 0.3333, 0.5, 0.4826], ["N", 0.5, 0.8333, 0.4826], ["N", 0.5, 0.3333, 0.4826], ["N", 0.6667, 0.6667, 0.4826], ["N", 0.8333, 1.0, 0.4826], ["N", 0.6667, 0.1667, 0.4826], ["N", 0.8333, 0.5, 0.4826], ["N", 0.0, 0.8333, 0.4826], ["N", 1.0, 0.3333, 0.4826], ["Ga", 0.1667, 0.6667, 0.4401], ["Ga", 0.3333, 1.0, 0.4401], ["Ga", 0.1667, 0.1667, 0.4401], ["Ga", 0.3333, 0.5, 0.4401], ["Ga", 0.5, 0.8333, 0.4401], ["Ga", 0.5, 0.3333, 0.4401], ["Ga", 0.6667, 0.6667, 0.4401], ["Ga", 0.8333, 1.0, 0.4401], ["Ga", 0.6667, 0.1667, 0.4401], ["Ga", 0.8333, 0.5, 0.4401], ["Ga", 0.0, 0.8333, 0.4401], ["Ga", 1.0, 0.3333, 0.4401], ["N", 0.0, 0.5, 0.4262], ["N", 0.1667, 0.8333, 0.4262], ["N", 0.0, 0.0, 0.4262], ["N", 0.1667, 0.3333, 0.4262], ["N", 0.3333, 0.6667, 0.4262], ["N", 0.3333, 0.1667, 0.4262], ["N", 0.5, 0.5, 0.4262], ["N", 0.6667, 0.8333, 0.4262], ["N", 0.5, 0.0, 0.4262], ["N", 0.6667, 0.3333, 0.4262], ["N", 0.8333, 0.6667, 0.4262], ["N", 0.8333, 0.1667, 0.4262], ["Ga", 0.0, 0.5, 0.3837], ["Ga", 0.1667, 0.8333, 0.3837], ["Ga", 0.0, 0.0, 0.3837], ["Ga", 0.1667, 0.3333, 0.3837], ["Ga", 0.3333, 0.6667, 0.3837], ["Ga", 0.3333, 0.1667, 0.3837], ["Ga", 0.5, 0.5, 0.3837], ["Ga", 0.6667, 0.8333, 0.3837], ["Ga", 0.5, 0.0, 0.3837], ["Ga", 0.6667, 0.3333, 0.3837], ["Ga", 0.8333, 0.6667, 0.3837], ["Ga", 0.8333, 0.1667, 0.3837], ["N", 0.1667, 0.6667, 0.3698], ["N", 0.3333, 1.0, 0.3698], ["N", 0.1667, 0.1667, 0.3698], ["N", 0.3333, 0.5, 0.3698], ["N", 0.5, 0.8333, 0.3698], ["N", 0.5, 0.3333, 0.3698], ["N", 0.6667, 0.6667, 0.3698], ["N", 0.8333, 1.0, 0.3698], ["N", 0.6667, 0.1667, 0.3698], ["N", 0.8333, 0.5, 0.3698], ["N", 0.0, 0.8333, 0.3698], ["N", 1.0, 0.3333, 0.3698], ["H", 0.3333, 1.0, 0.3476], ["H", 0.1667, 0.1667, 0.3476], ["H", 0.3333, 0.5, 0.3476], ["H", 0.5, 0.8333, 0.3476], ["H", 0.6667, 0.6667, 0.3476], ["H", 0.6667, 0.1667, 0.3476], ["H", 0.8333, 0.5, 0.3476], ["H", 0.0, 0.8333, 0.3476], ["H", 1.0, 0.3333, 0.3476], ["Ga", 0.0027, 0.5015, 0.0003], ["Ga", 0.1738, 0.8333, 0.9995], ["Ga", 0.0021, 0.0007, 0.9998], ["Ga", 0.1688, 0.3325, 0.0007], ["Ga", 0.3368, 0.6685, 0.9999], ["Ga", 0.331, 0.1655, 0.0014], ["Ga", 0.5001, 0.5014, 0.0009], ["Ga", 0.6699, 0.8352, 0.9957], ["Ga", 0.4982, 0.9982, 0.9991], ["Ga", 0.6659, 0.3355, 0.0015], ["Ga", 0.8342, 0.6642, 0.998], ["Ga", 0.8339, 0.1661, 0.0068], ["N", 0.1694, 0.665, 0.0149], ["N", 0.3364, 0.001, 0.0143], ["N", 0.1636, 0.1653, 0.0155], ["N", 0.334, 0.5006, 0.0141], ["N", 0.5047, 0.8354, 0.013], ["N", 0.4976, 0.334, 0.0148], ["N", 0.6701, 0.6697, 0.013], ["N", 0.8332, 0.9983, 0.0139], ["N", 0.6662, 0.1667, 0.0137], ["N", 0.8366, 0.5005, 0.0141], ["N", 0.0025, 0.832, 0.0119], ["N", 0.0012, 0.3337, 0.0141], ["Ga", 0.1676, 0.6669, 0.0565], ["Ga", 0.3335, 0.9998, 0.0563], ["Ga", 0.1661, 0.1663, 0.0568], ["Ga", 0.3338, 0.5006, 0.0563], ["Ga", 0.5011, 0.8335, 0.0554], ["Ga", 0.4989, 0.3336, 0.0567], ["Ga", 0.6677, 0.6678, 0.0554], ["Ga", 0.8328, 0.9973, 0.0566], ["Ga", 0.6646, 0.1663, 0.0569], ["Ga", 0.8343, 0.5011, 0.0562], ["Ga", 0.0004, 0.8326, 0.0553], ["Ga", 0.0019, 0.3352, 0.057], ["N", 0.0, 0.5, 0.0703], ["N", 0.1667, 0.8333, 0.0703], ["N", 0.0, 0.0, 0.0703], ["N", 0.1667, 0.3333, 0.0703], ["N", 0.3333, 0.6667, 0.0703], ["N", 0.3333, 0.1667, 0.0703], ["N", 0.5, 0.5, 0.0703], ["N", 0.6667, 0.8333, 0.0703], ["N", 0.5, 0.0, 0.0703], ["N", 0.6667, 0.3333, 0.0703], ["N", 0.8333, 0.6667, 0.0703], ["N", 0.8333, 0.1667, 0.0703], ["Ga", 0.0, 0.5, 0.1128], ["Ga", 0.1667, 0.8333, 0.1128], ["Ga", 0.0, 0.0, 0.1128], ["Ga", 0.1667, 0.3333, 0.1128], ["Ga", 0.3333, 0.6667, 0.1128], ["Ga", 0.3333, 0.1667, 0.1128], ["Ga", 0.5, 0.5, 0.1128], ["Ga", 0.6667, 0.8333, 0.1128], ["Ga", 0.5, 0.0, 0.1128], ["Ga", 0.6667, 0.3333, 0.1128], ["Ga", 0.8333, 0.6667, 0.1128], ["Ga", 0.8333, 0.1667, 0.1128], ["N", 0.1667, 0.6667, 0.1267], ["N", 0.3333, 1.0, 0.1267], ["N", 0.1667, 0.1667, 0.1267], ["N", 0.3333, 0.5, 0.1267], ["N", 0.5, 0.8333, 0.1267], ["N", 0.5, 0.3333, 0.1267], ["N", 0.6667, 0.6667, 0.1267], ["N", 0.8333, 1.0, 0.1267], ["N", 0.6667, 0.1667, 0.1267], ["N", 0.8333, 0.5, 0.1267], ["N", 0.0, 0.8333, 0.1267], ["N", 1.0, 0.3333, 0.1267], ["Ga", 0.1667, 0.6667, 0.1692], ["Ga", 0.3333, 1.0, 0.1692], ["Ga", 0.1667, 0.1667, 0.1692], ["Ga", 0.3333, 0.5, 0.1692], ["Ga", 0.5, 0.8333, 0.1692], ["Ga", 0.5, 0.3333, 0.1692], ["Ga", 0.6667, 0.6667, 0.1692], ["Ga", 0.8333, 1.0, 0.1692], ["Ga", 0.6667, 0.1667, 0.1692], ["Ga", 0.8333, 0.5, 0.1692], ["Ga", 0.0, 0.8333, 0.1692], ["Ga", 1.0, 0.3333, 0.1692], ["N", 0.0, 0.5, 0.1831], ["N", 0.1667, 0.8333, 0.1831], ["N", 0.0, 0.0, 0.1831], ["N", 0.1667, 0.3333, 0.1831], ["N", 0.3333, 0.6667, 0.1831], ["N", 0.3333, 0.1667, 0.1831], ["N", 0.5, 0.5, 0.1831], ["N", 0.6667, 0.8333, 0.1831], ["N", 0.5, 0.0, 0.1831], ["N", 0.6667, 0.3333, 0.1831], ["N", 0.8333, 0.6667, 0.1831], ["N", 0.8333, 0.1667, 0.1831], ["Ga", 0.0, 0.5, 0.2256], ["Ga", 0.1667, 0.8333, 0.2256], ["Ga", 0.0, 0.0, 0.2256], ["Ga", 0.1667, 0.3333, 0.2256], ["Ga", 0.3333, 0.6667, 0.2256], ["Ga", 0.3333, 0.1667, 0.2256], ["Ga", 0.5, 0.5, 0.2256], ["Ga", 0.6667, 0.8333, 0.2256], ["Ga", 0.5, 0.0, 0.2256], ["Ga", 0.6667, 0.3333, 0.2256], ["Ga", 0.8333, 0.6667, 0.2256], ["Ga", 0.8333, 0.1667, 0.2256], ["N", 0.1667, 0.6667, 0.2395], ["N", 0.3333, 1.0, 0.2395], ["N", 0.1667, 0.1667, 0.2395], ["N", 0.3333, 0.5, 0.2395], ["N", 0.5, 0.8333, 0.2395], ["N", 0.5, 0.3333, 0.2395], ["N", 0.6667, 0.6667, 0.2395], ["N", 0.8333, 1.0, 0.2395], ["N", 0.6667, 0.1667, 0.2395], ["N", 0.8333, 0.5, 0.2395], ["N", 0.0, 0.8333, 0.2395], ["N", 1.0, 0.3333, 0.2395], ["H", 0.3333, 1.0, 0.2616], ["H", 0.1667, 0.1667, 0.2616], ["H", 0.3333, 0.5, 0.2616], ["H", 0.5, 0.8333, 0.2616], ["H", 0.6667, 0.6667, 0.2616], ["H", 0.6667, 0.1667, 0.2616], ["H", 0.8333, 0.5, 0.2616], ["H", 0.0, 0.8333, 0.2616], ["H", 1.0, 0.3333, 0.2616], ["O", 0.8632, 0.5545, 0.7447], ["Ta", 0.5703, 0.0275, 0.9217], ["Ta", 0.9806, 0.1543, 0.669], ["O", 0.5841, 0.3581, 0.9102], ["Ta", 0.7384, 0.607, 0.7272], ["O", 0.619, 0.1181, 0.7062], ["O", 0.6488, 0.6316, 0.91], ["O", 0.3348, 0.6384, 0.6462], ["O", 0.2211, 0.4056, 0.7511], ["O", 0.228, 0.0476, 0.911], ["O", 0.0168, 0.1325, 0.913], ["O", 0.4329, 0.8367, 0.8396], ["O", 0.0996, 0.8205, 0.7534], ["O", 0.0374, 0.5448, 0.861], ["N", 0.8947, 0.7352, 0.7009], ["O", 0.2628, 0.1197, 0.8594], ["Ta", 0.172, 0.6515, 0.9399], ["N", 0.0194, 0.4649, 0.7683], ["Ta", 0.4289, 0.477, 0.839], ["O", 0.4514, 0.6359, 0.861], ["O", 0.9922, 0.019, 0.9602], ["O", 0.3646, 0.2008, 0.6497], ["O", 0.4958, 0.1086, 0.897], ["Ta", 0.8494, 0.9746, 0.9276], ["Ta", 0.4683, 0.6633, 0.6734], ["O", 0.2605, 0.8939, 0.7975], ["O", 0.0324, 0.5053, 0.9607], ["Ta", 0.1809, 0.1746, 0.831], ["Ta", 0.176, 0.1858, 0.9384], ["O", 0.6586, 0.7938, 0.6472], ["O", 0.8095, 0.9823, 0.6903], ["Ta", 0.8616, 0.1224, 0.8231], ["O", 0.5293, 0.7478, 0.7884], ["O", 0.8741, 0.554, 0.807], ["O", 0.2466, 0.8359, 0.8731], ["O", 0.3225, 0.311, 0.9127], ["Ta", 0.215, 0.2587, 0.7284], ["O", 0.4818, 0.3778, 0.8634], ["Ta", 0.6496, 0.4932, 0.9405], ["O", 0.5606, 0.8793, 0.7388], ["Ta", 0.3661, 0.8115, 0.7997], ["N", 0.6893, 0.8498, 0.9546], ["O", 0.217, 0.8128, 0.9624], ["O", 0.6444, 0.348, 0.9631], ["Ta", 0.8127, 0.815, 0.675], ["O", 0.1658, 0.3182, 0.9614], ["Ta", 0.1634, 0.4457, 0.7896], ["O", 0.5111, 0.0113, 0.9594], ["Ta", 0.5692, 0.0459, 0.7484], ["O", 0.974, 0.5241, 0.6489], ["O", 0.4947, 0.5016, 0.651], ["Ta", 0.9187, 0.5975, 0.846], ["O", 0.5267, 0.9815, 0.788], ["O", 0.7472, 0.8875, 0.8908], ["O", 0.3482, 0.6649, 0.9595], ["O", 0.0692, 0.7163, 0.9158], ["Sc", 0.4411, 0.6675, 0.7446], ["O", 0.5351, 0.0293, 0.6471], ["N", 0.5065, 0.8513, 0.9019], ["O", 0.2429, 0.6052, 0.9068], ["Ta", 0.1222, 0.8701, 0.8916], ["Ta", 0.5812, 0.8487, 0.8641], ["O", 0.9941, 0.1044, 0.8466], ["Ta", 0.0125, 0.6754, 0.6725], ["O", 0.1268, 0.2846, 0.6467], ["O", 0.3409, 0.24, 0.7593], ["O", 0.1485, 0.0536, 0.7987], ["O", 0.9735, 0.9876, 0.6506], ["Ta", 0.5036, 0.3529, 0.6708], ["O", 0.2271, 0.6087, 0.8166], ["O", 0.2789, 0.6939, 0.7622], ["O", 0.6368, 0.4442, 0.7042], ["Ta", 0.4112, 0.2288, 0.8919], ["O", 0.7692, 0.7347, 0.7636], ["O", 0.7131, 0.7799, 0.8435], ["O", 0.8154, 0.6308, 0.9585], ["O", 0.7372, 0.2095, 0.7585], ["O", 0.6466, 0.3557, 0.6487], ["Sc", 0.5142, 0.6945, 0.9333], ["O", 0.5121, 0.519, 0.9599], ["O", 0.6476, 0.6939, 0.6983], ["O", 0.5982, 0.5609, 0.811], ["Ta", 0.6508, 0.0306, 0.676], ["O", 0.761, 0.5519, 0.8688], ["Ta", 0.2195, 0.0074, 0.7649], ["O", 0.6318, 0.366, 0.7788], ["O", 0.927, 0.8514, 0.91], ["O", 0.1483, 0.8198, 0.6507], ["O", 0.0559, 0.2298, 0.7059], ["O", 0.5139, 0.8424, 0.6846], ["Ta", 0.697, 0.7637, 0.7974], ["O", 0.8022, 0.969, 0.7976], ["O", 0.3505, 0.3056, 0.7006], ["O", 0.2374, 0.3659, 0.847], ["Ta", 0.0738, 0.6405, 0.7445], ["O", 0.3787, 0.2935, 0.8141], ["N", 0.0991, 0.64, 0.7051], ["Ta", 0.4846, 0.3986, 0.7794], ["O", 0.368, 0.5792, 0.7059], ["O", 0.2889, 0.1478, 0.9634], ["Sc", 0.2477, 0.654, 0.8651], ["O", 0.3591, 0.4875, 0.7959], ["O", 0.1264, 0.0619, 0.7362], ["Ta", 0.796, 0.7412, 0.8796], ["O", 0.7635, 0.0972, 0.9234], ["N", 0.978, 0.7892, 0.8583], ["O", 0.0713, 0.2588, 0.8023], ["N", 0.8275, 0.1648, 0.6521], ["O", 0.8493, 0.6969, 0.6476], ["N", 0.8409, 0.2825, 0.8149], ["Ta", 0.8239, 0.3771, 0.7832], ["O", 0.5356, 0.5352, 0.7486], ["O", 0.3906, 0.0371, 0.7474], ["O", 0.7065, 0.031, 0.8489]]}, "definitions": "The barrier for holes is the channel's valence edge less the insulator's, and that for electrons is the insulator's conduction edge less the channel's. By our own rule, the glass's valence edge passes over one filled level for every 20 anions, which in oxides usually puts it 0.2 to 0.7 eV under the highest, and with nitrogen can put it further. Its conduction edge passes over up to as many empty levels that are spread over fewer than ten atoms.", "run_times": ["r²SCAN and HSE06 on the channel's crystal (4 atoms): 11 s on 16 vCPUs (Intel Xeon).", "melt, quench and vibrations of the glass with PET-MAD, 6 runs (99 atoms): 1,465 to 2,096 s each on 4 vCPUs (AMD EPYC, Intel Xeon).", "r²SCAN relaxation of the glass in the DFT code, 6 runs (99 atoms): 204 to 441 s each on 16 vCPUs (AMD EPYC, Intel Xeon).", "levels of the glass in the DFT code, once with HSE06 and twice with dielectric-dependent PBE0, 6 runs (99 atoms): 204 to 468 s each on 16 vCPUs (AMD EPYC, Intel Xeon).", "melt and quench of the insulator on the channel with PET-MAD, 10 runs (282 atoms): 781 to 1,865 s each on 16 vCPUs (AMD EPYC, Intel Xeon).", "r²SCAN relaxation of the stack in the DFT code, 10 runs (372 atoms): 482 to 1,042 s each on 16 vCPUs (AMD EPYC, Intel Xeon)."]}